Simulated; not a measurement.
{"formula": "Sc4Pd2AgAu", "space_group": "R-3m", "property": "Mössbauer parameters", "of": {"nucleus": "197Au"}, "method": {"name": "r²SCAN", "program": "dft", "known_error": "Those of linear gold(I) were 11 to 38% too small, and those of square-planar gold(III) up to 1.9 mm/s off, most of all where the measured one is near zero."}, "notes": ["Spin–orbit coupling is left out, which can move the gradients at and beside Au. In our tests it moved some heavy elements' by next to nothing, and Bi's in Bi₂Se₃ by over half.", "The line was fitted to shifts from −1.47 to +2.45 mm/s, so one outside that range may be further off."], "structure": {"cell": {"a": 4.73, "c": 23.212}, "sites": [["Sc", "6c", 0, 0, 0.126], ["Sc", "6c", 0, 0, 0.376], ["Pd", "6c", 0, 0, 0.2527], ["Ag", "3a", 0, 0, 0], ["Au", "3b", 0, 0, 0.5]], "relaxed_in": "r²SCAN", "starting_structure": "a calculated one from the Alexandria database"}, "values": {"sites": {"Au": {"isomer_shift_mm_per_s": null, "quadrupole_splitting_mm_per_s": 0.28, "Vzz_1e21_V_per_m2": 2.64, "asymmetry": 0, "Vzz_axis": "along c (towards a neighbouring Sc)"}}}, "ground_state": {"method": "r²SCAN", "program": "dft", "energy_above_hull_meV_per_atom": 23, "magnetic_order": "none"}, "notes_on_the_results": {"notes": ["The parameters are for atoms at rest. Velocities are for the γ ray of 77.3 keV. The splitting has the sign of eQVzz, for the ground level's tabulated quadrupole moment Q of +547 mb (Stone, IAEA, INDC(NDS)-0833, 2021).", "At Au the isomer shift comes out as +6.30 mm/s.", "At Au, a coarser mesh of k-points changes the quadrupole splitting by 0.02 mm/s.", "By Löwdin's projections in the DFT code, Au's d orbitals hold 9.57 electrons, and dxy + dx²−y² − (dxz + dyz)/2 − dz² is 0.00, with z along the axis of Vzz. These counts move charge from anions to cations, so they compare only between sites with like neighbours, and to about 0.03 electron. A positive imbalance makes Vzz more positive, but uneven p orbitals, which aren't counted, often outweigh it.", "The isomer shift is against a source in Pt, from the density at the nucleus by a straight line that is fitted to the measured shifts of 12 sites. It misses those by nearly a fifth of their range, so the shift isn't given as a value."]}, "run_times": {"this_property": ["r²SCAN single point with electric field gradients (8 atoms, 2,916 k-points): 44 s on 4 vCPUs (Intel Xeon).", "r²SCAN single point with electric field gradients on a coarser k-mesh as a check (8 atoms, 1,372 k-points): 49 s on 4 vCPUs (Intel Xeon).", "r²SCAN single point (8 atoms, 784 k-points): 32 s on 4 vCPUs (AMD EPYC).", "Together these used 8.3 vCPU-minutes."]}}